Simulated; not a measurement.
{"formula": "Ag5Au2Sn", "space_group": "Pbam", "property": "relaxed structure and formation energy", "method": {"name": "r²SCAN", "program": "dft", "known_error": "On alloys and other crystals with few anions or none in our tests, it missed measured formation enthalpies by 0.05 eV per atom and volumes by 1.5% on average. Its competing phases and elements may have used any of our builds. Put on one zero, their energies agreed within 0.13 meV per atom in nine of ten, but about one magnetic run in fifty ended in another state."}, "notes": ["A learned potential took the relaxation's first steps, and DFT finished it. No distortion of lower symmetry was looked for, except any that an order of spins or orbitals brings, so the crystal may be unstable against one.", "The values with spin–orbit coupling rest on a further run, with no atom moved. All the others leave it out.", "The hull is built from a list of measured and predicted phases of these elements, in the same method. Most of those were relaxed by a learned potential and then loosely by DFT, which in a few left the potential's cell as it was.", "In our tests the cohesive energies of 22 transition metals missed by 0.4 eV per atom on average, and a compound carries its elements' errors in proportion.", "The states at the Fermi level are averaged over about 0.1 eV.", "A label such as Ag1 counts that element's sites, in the structure's order.", "The formation energy is relative to fcc Ag, fcc Au and grey Sn.", "Our list of phases has no other structure of this formula, so none was compared.", "r²SCAN puts grey tin, the reference for Sn, about 0.1 eV per atom too far below white tin, the metal (against the real difference in Mehl et al., arXiv:2010.07168). So a metal's formation energy can be about 0.1 eV too high for each Sn atom, as our fit to measured intermetallics also finds, with a wide scatter. That changes its energy above the hull only where elemental Sn is a competing phase."], "values": {"formation_energy_eV_per_atom": -0.038, "energy_above_hull_meV_per_atom": 26, "cohesive_energy_eV_per_atom": 3.1, "band_gap_eV": 0.0, "states_at_fermi_level_per_eV_per_atom": 0.28, "unenhanced_sommerfeld_coefficient_mJ_per_K2_per_mol_of_atoms": 0.67, "density_g_per_cm3": 12.11, "volume_Å3_per_atom": 18.04, "magnetic_order": "none", "formation_energy_with_spin_orbit_eV_per_atom": -0.036, "band_gap_with_spin_orbit_eV": 0.0, "states_at_fermi_level_with_spin_orbit_per_eV_per_atom": 0.29, "dimensions_of_bonding": 3, "is_polar": false, "nearest_neighbours_Å": {"Ag–Au": 2.88, "Ag–Ag": 2.91, "Au–Sn": 2.91}, "neighbours": {"Ag1": "6 Ag (4 at 2.92 and 2 at 2.94 Å), 2 Sn at 2.94 Å and 4 Au at 2.97 Å [cuboctahedron]", "Ag2": "4 Au (2 at 2.91 and 2 at 2.98 Å), 7 Ag (2 at 2.91, 2 at 2.92 and 3 at 2.94 Å) and 1 Sn at 2.97 Å [cuboctahedron]", "Ag3": "4 Au at 2.88 to 3.01 Å, 6 Ag (2 at 2.91 and 4 at 2.92 Å) and 2 Sn at 3.03 Å [cuboctahedron]", "Au": "10 Ag at 2.88 to 3.01 Å and 2 Sn at 2.91 Å [cuboctahedron]", "Sn": "4 Au at 2.91 Å and 8 Ag (2 at 2.94, 2 at 2.97 and 4 at 3.03 Å) [cuboctahedron]"}, "lowest_mixture_of_other_formulas": [{"formula": "Ag3Au", "space_group": "Pm-3m", "share_of_atoms": 0.567, "formation_energy_eV_per_atom": -0.059, "structure_is_from": "the Materials Project"}, {"formula": "Ag8Au", "space_group": "I4/mmm", "share_of_atoms": 0.225, "formation_energy_eV_per_atom": -0.03, "structure_is_from": "Alexandria"}, {"formula": "Au2Sn3", "space_group": "Pnma", "share_of_atoms": 0.208, "formation_energy_eV_per_atom": -0.115, "structure_is_from": "our own calculations"}], "energy_above_that_mixture_meV_per_atom": 26}, "structure": {"cell": {"a": 5.873, "b": 11.807, "c": 4.162}, "sites": [["Ag", "2a", 0, 0, 0], ["Ag", "4g", 0.0207, 0.2491, 0], ["Ag", "4h", 0.2299, 0.8702, 0.5], ["Au", "4h", 0.2397, 0.6249, 0.5], ["Sn", "2c", 0, 0.5, 0]], "relaxed_in": "r²SCAN", "before_relaxation": {"source": "a calculated one from the Alexandria database", "space_group": "Pbam", "cell": {"a": 5.821, "b": 11.839, "c": 4.33}, "sites": [["Ag", "2a", 0, 0, 0], ["Ag", "4g", 0.0235, 0.249, 0], ["Ag", "4h", 0.2286, 0.8703, 0.5], ["Au", "4h", 0.2356, 0.6244, 0.5], ["Sn", "2c", 0, 0.5, 0]]}}, "notes_on_the_results": {"notes": ["The relaxed crystal is itself among the listed phases, one from Alexandria.", "No lower state came from starting with parallel spins."]}, "run_times": {"relaxation_and_ground_state": ["The learned potential PET-MAD, first guess at the structure, which DFT may not use (16 atoms): 11 s on 4 vCPUs (AMD EPYC).", "r²SCAN single point, 2 runs (16 atoms): 26 s (120 k-points, light settings) and 40 s (32 k-points, spin-polarised) on 4 vCPUs (Intel Xeon).", "r²SCAN single point, 3 runs (16 atoms): from 16 s (120 k-points, spin-polarised, light settings) to 25 s (288 k-points) on 16 vCPUs (Intel Xeon), summing to 66 s.", "r²SCAN relaxation, 2 runs (16 atoms): 41 s (140 k-points, 10 steps) and 44 s (288 k-points, 7 steps) on 16 vCPUs (Intel Xeon).", "r²SCAN single point with band energies (16 atoms, 180 k-points, bands at 156 k-points): 47 s on 16 vCPUs (Intel Xeon).", "r²SCAN single point with density of states (16 atoms, 64 k-points, 512-point k-mesh for the density of states): 28 s on 16 vCPUs (Intel Xeon).", "r²SCAN+SOC single point with density of states (16 atoms, 64 k-points, 512-point k-mesh for the density of states): 87 s on 16 vCPUs (Intel Xeon).", "Together these used 89 vCPU-minutes."]}}